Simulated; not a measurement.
{"formula": "C10H8CuN2O6V2", "space_group": "P-1", "property": "band gap", "method": {"name": "HSE06, without phonons or spin–orbit coupling", "program": "dft", "known_error": "In our tests on nine magnetic oxides of copper, HSE06's gap was always wider than the measured one, by 1.4 eV on average."}, "notes": ["The least direct gap is taken within one spin.", "Excitations within a partly filled d shell can absorb light far below this gap.", "Coordinates of k are in the reciprocal axes of the conventional cell.", "The remaining notes are on the crystal's structure and ground state.", "r²SCAN binds monovalent Cu in oxides too weakly against divalent Cu and the metal, by about 0.1 eV for each Cu atom in our test against measurement. So it makes Cu₂O unstable against CuO and Cu, though the real one is stable.", "r²SCAN+rVV10 can choose the wrong magnetic order, or give one to a crystal that really has none."], "caution": "The crystal's structure or ground state is in some doubt; see the notes after the results.", "structure": {"cell": {"a": 7.877, "b": 8.06, "c": 10.194, "alpha": 72.03, "beta": 85.17, "gamma": 76.37}, "sites": [["N", "2i", 0.0969, 0.2638, 0.0739], ["N", "2i", 0.12, 0.9119, 0.77], ["H", "2i", 0.0917, 0.4168, 0.6765], ["H", "2i", 0.1279, 0.7468, 0.1887], ["H", "2i", 0.1834, 0.0488, 0.5723], ["H", "2i", 0.317, 0.4794, 0.8059], ["H", "2i", 0.3109, 0.3746, 0.0616], ["H", "2i", 0.3398, 0.8202, 0.061], ["H", "2i", 0.4596, 0.0976, 0.6426], ["H", "2i", 0.459, 0.0218, 0.1111], ["Cu", "2i", 0.0795, 0.1624, 0.2794], ["V", "2i", 0.2344, 0.7316, 0.4709], ["V", "2i", 0.372, 0.3861, 0.3484], ["C", "2i", 0.0276, 0.766, 0.994], ["C", "2i", 0.0307, 0.7153, 0.137], ["C", "2i", 0.0931, 0.3746, 0.7883], ["C", "2i", 0.1566, 0.8542, 0.9054], ["C", "2i", 0.2173, 0.4099, 0.8588], ["C", "2i", 0.2163, 0.3505, 0.0021], ["C", "2i", 0.2237, 0.0006, 0.6789], ["C", "2i", 0.3082, 0.8762, 0.9526], ["C", "2i", 0.3753, 0.0294, 0.7189], ["C", "2i", 0.4192, 0.963, 0.8572], ["O", "2i", 0.0573, 0.7854, 0.5622], ["O", "2i", 0.2295, 0.89, 0.3227], ["O", "2i", 0.2358, 0.5239, 0.4421], ["O", "2i", 0.2701, 0.2328, 0.3334], ["O", "2i", 0.4117, 0.51, 0.1965], ["O", "2i", 0.4269, 0.7117, 0.5595]], "relaxed_in": "r²SCAN+rVV10", "starting_structure": "a measured one from the Crystallography Open Database"}, "values": {"band_gap_eV": 3.39, "gap_type": "indirect", "valence_top_at": "zone-boundary point k = (0, 0, 0.5)", "conduction_bottom_at": "zone-boundary point k = (0, 0.5, 0)", "least_direct_gap_eV": 3.46, "least_direct_gap_at": "zone-boundary point k = (0.5, 0, 0.5)", "sizes_of_the_largest_moments_within_atomic_spheres_μB": {"Cu": 0.74}}, "ground_state": {"method": "r²SCAN+rVV10", "program": "dft", "energy_above_hull_meV_per_atom": 198, "band_gap_eV": 1.5, "magnetic_order": "ferromagnetic", "kind_of_order_is_decided_in_this_method": false}, "notes_on_the_results": {"notes": ["Both edges belong to the minority spin.", "The remaining notes are on the crystal's structure and ground state.", "Its volume ends 8% smaller than in the measured structure from which it began. The calculation leaves out thermal and zero-point expansion.", "The magnetic order is undecided, since the lowest states are too close to rank with confidence.", "The gap depends on the order: in r²SCAN+rVV10 and on the same k-points, another state, with opposed spins and no net moment, has a gap that is 0.16 eV wider."]}, "run_times": {"this_property": ["HSE06 single point with band energies (58 atoms, 18 k-points, bands at 6 k-points, spin-polarised): 77 s on 32 vCPUs (AMD EPYC)."]}}